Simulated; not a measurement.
{"material": "amorphous SiO₂/largely crystalline HfO₂ with an oxide layer of 50% B and 50% Pa, at 3.6×10¹⁴ cations/cm²", "family": "thinner and thicker dipole layers between amorphous silica and largely crystalline hafnia", "design": {"dopant": "Pa", "codopant": "B", "share": 50, "cations": 4}, "added_cations_1e14_per_cm2": {"B": 1.81, "Pa": 1.81}, "method": "Learned potentials made this structure. NEP89 quenched the two films, and PET-MAD relaxed them, and then, with every mass set to 25 u, melted the middle of the stack at 5000 K, held it at 3200 K for 4.5 ps, cooled it to 1400 K in 9 ps and then to 100 K, and relaxed it. r²SCAN at 500 eV (PAW, Γ point, dipole correction) then relaxed it for up to 12 steps, towards 0.12 eV/Å. Atoms tagged 0 stayed where the potentials put them, and those tagged 2 moved as one body. The undoped stacks' and crystalline oxides' values were calculated beforehand in the DFT code, with the same PAW files. A threshold shift is the vacuum step of a blank, which is the same stack with a layer of HfO₂, less this stack's. The blank's layer has as many cations as this one. What HSE06 adds to the blank is taken from a blank with eight. No cell was tested for whether bonds still join the silica to the hafnia.", "check_against_measurements": "At this dose the method failed its check. With La, Al and Y, mean shifts from the blank were 0.165 V off, where predicting no shift gives 0.166, though the three came out in the measured order. From the stack with no layer, which wasn't the check's zero, they were 0.05 V off. The measured values were interpolated or scaled from other doses, and the other elements and quantities are unchecked at this one. No measured shift was compared for B. No measured shift was compared for Pa.", "limits": "There is no silicon channel, gate metal or fixed charge, and the layer was put at the interface by hand. The potentials have no explicit long-range electrostatics. PET-MAD's energies favour large dipoles more than r²SCAN's do, so it probably exaggerates differences between layers. The slab's free faces can set its gap. The melt's height is fixed by an assumed volume for each oxide, which the added thickness mostly repeats.", "note": "This is one small glass. Its step scatters from glass to glass by 0.6 to 1.2 V, depending on the layer, so only the mean of many is a prediction. A state's shares are as the DFT code divides it among the atoms, and another division would give other shares.", "zero_of_the_shifts": "The blank only adds HfO₂ to HfO₂, which should shift nothing, yet its vacuum step lies 0.21 ± 0.05 V from that of the stack with no layer, for an unknown cause. So the zero of these shifts is unsure by about that much, and those from the blank were mostly more negative than the measured ones.", "threshold_shift_of_all_cells_V": {"mean": -0.231, "standard_error": 0.065, "cells": 126, "mean_from_the_stack_with_no_layer": -0.014}, "r2SCAN": {"vacuum_step_hafnia_less_silica_eV": -1.528, "slab_gap_eV": 2.98, "highest_filled_state_shares": {"O": 0.77, "Si": 0.0, "Hf": 0.02, "Pa": 0.21, "B": 0.0}, "lowest_empty_state_shares": {"O": 0.12, "Si": 0.0, "Hf": 0.02, "Pa": 0.86, "B": 0.0}, "threshold_shift_V": -0.347, "largest_force_left_eV_per_angstrom": 0.071, "dopants": {"B": {"effective_coordination_number": 2.99, "oxygen_bond_angstrom": 1.366, "share_of_its_oxygens_on_Si": 0.5, "share_of_its_oxygens_on_Hf": 0.33}, "Pa": {"effective_coordination_number": 4.32, "oxygen_bond_angstrom": 2.1, "share_of_its_oxygens_on_Si": 0.0, "share_of_its_oxygens_on_Hf": 0.82}}, "Si_O_Si_bridges": 43, "oxygens_on_one_Si": 10, "O_O_bonds": 0}, "structure_from_the_learned_potentials": {"cell_angstrom": [10.5, 10.5, 28.0], "elements": "O Si Si Si O O O Si O O O Si Si O Si O Si Si Si O Si O O Si O O O Si Si O O O O O Si O O Si O O Si O O O O Si O O Si O O O O Si O Si O O O Si Si O O Si O O O O O O O O Hf O O Hf O O O O Hf O O Hf Hf O Hf O O O Hf O Hf O O O O O Hf O Hf O O O Hf O O Hf O O Hf Hf O O Hf O O O O Hf Hf O O O O Hf O Hf O O Hf O O O Hf O O O Hf O Hf O O Hf O Pa O B O O B O O O Pa O", "tags": "111000111110010001101110010110011100010110000011001010110000011100100001212122111212211222111112212121112212111121222211221111222212112222221121111111111111", "positions_angstrom": [[2.131, 0.893, 12.899], [4.452, 3.66, 11.445], [6.357, 7.412, 9.176], [1.159, 3.825, 5.992], [6.919, 7.622, 6.008], [6.469, 1.469, 6.229], [10.122, 3.947, 9.862], [9.602, 2.511, 10.479], [10.177, 10.159, 12.773], [8.027, 10.17, 11.144], [4.71, 0.124, 13.528], [8.874, 3.632, 6.317], [10.361, 4.846, 8.493], [3.926, 2.239, 15.084], [3.841, 4.795, 5.796], [1.033, 4.197, 7.579], [7.846, 0.888, 6.906], [7.443, 0.814, 10.083], [4.698, 9.927, 9.926], [4.77, 3.497, 5.397], [6.629, 5.61, 11.625], [9.809, 1.204, 9.545], [9.845, 7.88, 19.05], [8.081, 8.376, 6.891], [1.217, 0.791, 8.228], [6.494, 3.679, 16.997], [1.856, 8.238, 7.409], [0.457, 8.658, 18.254], [0.39, 0.04, 9.334], [8.982, 2.022, 6.611], [10.392, 9.069, 8.861], [6.001, 4.121, 11.515], [5.427, 8.479, 9.948], [5.558, 6.476, 12.508], [2.26, 1.358, 7.126], [3.602, 4.779, 7.395], [3.718, 9.927, 8.619], [8.702, 9.478, 12.475], [2.317, 4.683, 5.203], [7.97, 2.293, 10.636], [3.688, 0.708, 12.418], [7.567, 8.204, 8.451], [1.594, 2.268, 5.977], [10.159, 4.002, 5.366], [4.715, 6.122, 5.474], [6.066, 3.047, 6.28], [3.648, 4.621, 12.529], [5.819, 0.612, 10.049], [0.318, 7.854, 7.885], [0.245, 6.421, 8.658], [1.158, 10.421, 10.73], [8.157, 9.908, 6.35], [10.498, 2.127, 11.786], [4.162, 3.597, 8.337], [4.21, 2.16, 11.93], [4.31, 5.916, 13.371], [7.372, 3.883, 5.755], [3.384, 2.216, 7.938], [7.768, 0.681, 8.492], [3.17, 9.232, 7.243], [5.41, 7.195, 6.484], [3.967, 3.895, 9.91], [6.846, 6.285, 10.187], [0.732, 0.692, 12.101], [5.585, 6.609, 7.999], [2.811, 0.039, 6.349], [3.756, 10.144, 11.203], [9.612, 7.793, 6.764], [8.996, 4.578, 7.64], [4.389, 8.449, 6.552], [5.712, 3.369, 7.852], [3.136, 6.959, 13.621], [4.228, 0.068, 22.368], [8.786, 7.851, 12.273], [5.7, 0.069, 20.983], [3.338, 0.206, 18.664], [2.935, 8.826, 22.74], [8.22, 7.067, 20.789], [4.288, 5.523, 18.656], [9.089, 5.305, 17.47], [0.621, 1.439, 17.2], [8.224, 3.568, 20.79], [7.033, 1.818, 19.082], [4.228, 3.568, 22.371], [6.812, 5.321, 21.274], [4.268, 8.79, 18.639], [2.248, 7.738, 15.234], [5.695, 7.07, 20.981], [0.129, 1.818, 22.791], [0.128, 8.82, 22.793], [10.014, 6.432, 15.9], [0.306, 8.314, 15.018], [7.981, 3.623, 18.451], [7.182, 8.899, 18.998], [1.752, 5.402, 19.125], [2.975, 0.069, 20.782], [5.376, 8.817, 22.796], [1.771, 8.947, 19.192], [9.48, 3.568, 22.371], [5.446, 8.94, 15.026], [1.562, 5.323, 21.269], [1.719, 1.828, 19.162], [9.376, 2.078, 18.183], [8.842, 7.93, 16.667], [1.565, 1.82, 21.268], [0.444, 7.072, 20.978], [6.555, 6.872, 17.156], [6.815, 1.818, 21.276], [1.236, 7.605, 17.256], [7.671, 10.385, 16.795], [5.012, 2.272, 16.723], [8.196, 6.951, 18.534], [5.7, 3.57, 20.984], [7.157, 5.291, 19.21], [1.564, 8.821, 21.266], [0.449, 0.07, 20.977], [0.126, 5.32, 22.794], [5.373, 5.32, 22.797], [4.928, 0.3, 17.148], [2.703, 3.661, 18.62], [9.478, 7.069, 22.37], [8.226, 0.062, 20.79], [0.804, 3.308, 14.072], [10.193, 10.056, 17.869], [4.166, 2.14, 18.555], [8.312, 0.306, 18.651], [2.973, 3.571, 20.787], [9.483, 0.066, 22.37], [8.186, 5.321, 22.744], [8.189, 1.821, 22.745], [9.28, 9.663, 15.463], [2.933, 5.325, 22.74], [3.16, 9.434, 14.877], [10.237, 0.858, 15.553], [6.813, 8.819, 21.274], [2.968, 7.078, 20.785], [0.447, 3.571, 20.978], [2.936, 1.822, 22.739], [4.225, 7.071, 22.369], [5.376, 1.818, 22.797], [2.989, 7.046, 18.625], [2.179, 0.208, 17.143], [8.186, 8.818, 22.747], [5.136, 5.501, 16.803], [8.035, 9.696, 13.93], [2.379, 3.736, 14.902], [3.766, 7.085, 16.635], [8.673, 6.646, 12.953], [4.764, 5.257, 14.795], [1.434, 3.25, 16.97], [4.418, 9.673, 14.459], [3.781, 3.95, 16.842], [8.061, 5.58, 12.335], [1.375, 5.75, 15.423], [5.883, 8.927, 17.06], [9.096, 6.388, 14.211]]}, "structure_after_r2SCAN": {"cell_angstrom": [10.5, 10.5, 28.0], "elements": "O Si Si Si O O O Si O O O Si Si O Si O Si Si Si O Si O O Si O O O Si Si O O O O O Si O O Si O O Si O O O O Si O O Si O O O O Si O Si O O O Si Si O O Si O O O O O O O O Hf O O Hf O O O O Hf O O Hf Hf O Hf O O O Hf O Hf O O O O O Hf O Hf O O O Hf O O Hf O O Hf Hf O O Hf O O O O Hf Hf O O O O Hf O Hf O O Hf O O O Hf O O O Hf O Hf O O Hf O Pa O B O O B O O O Pa O", "tags": "111000111110010001101110010110011100010110000011001010110000011100100001212122111212211222111112212121112212111121222211221111222212112222221121111111111111", "positions_angstrom": [[2.073, 0.948, 12.87], [4.38, 3.836, 11.466], [6.342, 7.439, 9.177], [1.159, 3.825, 5.992], [6.919, 7.622, 6.008], [6.469, 1.469, 6.229], [10.119, 3.97, 9.862], [9.573, 2.542, 10.458], [10.121, 10.242, 12.785], [7.987, 10.24, 11.148], [4.641, 0.374, 13.518], [8.874, 3.632, 6.317], [10.361, 4.846, 8.493], [3.893, 2.614, 15.203], [3.841, 4.795, 5.796], [1.033, 4.197, 7.579], [7.846, 0.888, 6.906], [7.414, 0.859, 10.068], [4.687, 9.971, 9.925], [4.77, 3.497, 5.397], [6.573, 5.753, 11.693], [9.804, 1.236, 9.53], [9.683, 8.334, 19.107], [8.081, 8.376, 6.891], [1.217, 0.791, 8.228], [6.345, 4.167, 17.094], [1.856, 8.238, 7.409], [0.286, 9.112, 18.298], [0.37, 0.051, 9.326], [8.982, 2.022, 6.611], [10.392, 9.069, 8.861], [5.934, 4.266, 11.605], [5.42, 8.522, 9.946], [5.488, 6.686, 12.5], [2.26, 1.358, 7.126], [3.602, 4.779, 7.395], [3.718, 9.927, 8.619], [8.629, 9.605, 12.515], [2.317, 4.683, 5.203], [7.941, 2.346, 10.593], [3.618, 0.859, 12.371], [7.567, 8.204, 8.451], [1.594, 2.268, 5.977], [10.159, 4.002, 5.366], [4.715, 6.122, 5.474], [6.066, 3.047, 6.28], [3.598, 4.844, 12.546], [5.793, 0.669, 10.02], [0.318, 7.854, 7.885], [0.245, 6.421, 8.658], [1.11, 10.437, 10.737], [8.157, 9.908, 6.35], [10.452, 2.171, 11.773], [4.162, 3.597, 8.337], [4.074, 2.336, 11.907], [4.223, 6.185, 13.37], [7.372, 3.883, 5.755], [3.384, 2.216, 7.938], [7.768, 0.681, 8.492], [3.17, 9.232, 7.243], [5.41, 7.195, 6.484], [3.968, 3.995, 9.897], [6.842, 6.35, 10.232], [0.68, 0.741, 12.087], [5.585, 6.609, 7.999], [2.811, 0.039, 6.349], [3.748, 10.25, 11.199], [9.612, 7.793, 6.764], [8.996, 4.578, 7.64], [4.389, 8.449, 6.552], [5.712, 3.369, 7.852], [3.021, 7.207, 13.634], [4.033, 0.552, 22.428], [8.684, 7.977, 12.37], [5.506, 0.553, 21.043], [3.112, 0.667, 18.723], [2.741, 9.31, 22.8], [8.026, 7.551, 20.848], [4.116, 5.981, 18.72], [8.949, 5.726, 17.605], [0.412, 1.876, 17.19], [8.029, 4.052, 20.85], [6.847, 2.284, 19.124], [4.033, 4.053, 22.43], [6.617, 5.805, 21.334], [4.052, 9.238, 18.713], [2.116, 8.059, 15.242], [5.5, 7.554, 21.04], [-0.066, 2.302, 22.851], [-0.066, 9.304, 22.853], [9.894, 6.805, 16.025], [0.164, 8.666, 15.086], [7.834, 4.102, 18.541], [6.997, 9.358, 19.058], [1.562, 5.856, 19.173], [2.78, 0.554, 20.842], [5.181, 9.301, 22.856], [1.573, 9.43, 19.253], [9.285, 4.052, 22.431], [5.408, 9.313, 15.104], [1.367, 5.807, 21.329], [1.498, 2.29, 19.208], [9.188, 2.519, 18.207], [8.706, 8.314, 16.744], [1.37, 2.305, 21.327], [0.249, 7.556, 21.038], [6.376, 7.343, 17.246], [6.62, 2.303, 21.336], [1.092, 8.051, 17.324], [7.478, 10.771, 16.855], [4.899, 2.711, 16.862], [8.022, 7.418, 18.614], [5.505, 4.054, 21.044], [6.97, 5.764, 19.278], [1.37, 9.305, 21.326], [0.254, 0.554, 21.037], [-0.068, 5.804, 22.853], [5.179, 5.804, 22.856], [4.765, 0.74, 17.293], [2.488, 4.097, 18.666], [9.283, 7.553, 22.43], [8.031, 0.547, 20.85], [0.917, 3.492, 14.067], [10.01, 10.504, 17.924], [3.951, 2.594, 18.649], [8.122, 0.763, 18.69], [2.778, 4.055, 20.846], [9.288, 0.551, 22.43], [7.992, 5.805, 22.804], [7.994, 2.305, 22.805], [9.103, 10.012, 15.519], [2.738, 5.809, 22.8], [3.106, 9.724, 14.929], [10.009, 1.234, 15.58], [6.619, 9.303, 21.334], [2.774, 7.562, 20.844], [0.253, 4.055, 21.038], [2.742, 2.306, 22.799], [4.03, 7.555, 22.429], [5.182, 2.303, 22.856], [2.811, 7.491, 18.682], [1.986, 0.653, 17.178], [7.992, 9.302, 22.806], [4.999, 5.926, 16.884], [7.935, 9.93, 13.935], [2.363, 4.146, 14.962], [3.631, 7.516, 16.69], [8.553, 6.804, 13.085], [4.647, 5.611, 14.846], [1.296, 3.655, 16.967], [4.36, 9.975, 14.493], [3.634, 4.387, 16.92], [7.961, 5.713, 12.487], [1.251, 6.132, 15.515], [5.641, 9.358, 17.16], [8.949, 6.606, 14.364]]}, "run_times": ["melt and quench of 2 cells with the learned potential PET-MAD, 64 runs (156 atoms): 2,902 to 4,770 s each on 4 vCPUs (AMD EPYC).", "r²SCAN relaxation, 127 runs (156 atoms): 248 to 3,036 s each on 16 vCPUs (AMD EPYC, Intel Xeon).", "HSE06 single point, 4 runs (156 atoms): 382 to 562 s each on 16 vCPUs (AMD EPYC)."]}